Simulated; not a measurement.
{"formula": "Eu11Zn6As12", "space_group": "C2/m", "property": "electric field gradients and quadrupole couplings", "method": {"name": "r²SCAN+rVV10", "program": "dft", "known_error": "In our tests on 74 crystals, none a known magnet or with a U, 83 quadrupole couplings lay typically 10% from the measured ones, but small ones can be far off, and in four salts with nearly degenerate d orbitals Fe's Mössbauer splittings were mostly 1.6 to 3 times too large."}, "notes": ["The gradients are for atoms at rest. Vzz is the tensor's principal value of largest size. A coupling is the size of eQVzz/h, for the isotope's tabulated quadrupole moment Q (Stone, IAEA, INDC(NDS)-0833, 2021). A site's number counts its element's sites in the structure's order.", "Spin–orbit coupling is left out, which can move the gradients at and beside Eu. In our tests it moved some heavy elements' by next to nothing, and Bi's in Bi₂Se₃ by over half.", "We haven't compared a gradient at Eu with measurement, so the known error doesn't cover it.", "The gradients are those of the magnetic state, whose order, uneven filling of the orbitals or slight distortion can give a site a gradient or an asymmetry that the structure's symmetry forbids. Where it makes a site's atoms differ, the largest is given. An NQR line leaves out the hyperfine field of that order, which would split it.", "The remaining notes are on the crystal's structure and ground state.", "r²SCAN can make the volume of a compound of divalent Eu 5% too small."], "caution": "Some of these results are doubtful; see the notes after them.", "values": {"sites": {"Eu1": {"Vzz_1e21_V_per_m2": -6.44, "asymmetry": 0.95, "isotope": "151Eu", "quadrupole_coupling_size_MHz": 141, "highest_NQR_line_MHz": 37.5}, "Eu2": {"Vzz_1e21_V_per_m2": 10.0, "asymmetry": 0.06, "isotope": "151Eu", "quadrupole_coupling_size_MHz": 219, "highest_NQR_line_MHz": 65.6}, "Eu3": {"Vzz_1e21_V_per_m2": -8.36, "asymmetry": 0.51, "isotope": "151Eu", "quadrupole_coupling_size_MHz": 183, "highest_NQR_line_MHz": 52.4}, "Eu4": {"Vzz_1e21_V_per_m2": -6.78, "asymmetry": 0.98, "isotope": "151Eu", "quadrupole_coupling_size_MHz": 148, "highest_NQR_line_MHz": 39.3}, "Eu5": {"Vzz_1e21_V_per_m2": -5.79, "asymmetry": 0.05, "isotope": "151Eu", "quadrupole_coupling_size_MHz": 127, "highest_NQR_line_MHz": 37.9}, "Eu6": {"Vzz_1e21_V_per_m2": 12.4, "asymmetry": 0.01, "isotope": "151Eu", "quadrupole_coupling_size_MHz": 270, "highest_NQR_line_MHz": 81.0}, "Zn1": {"Vzz_1e21_V_per_m2": 6.95, "asymmetry": 0.14, "isotope": "67Zn", "quadrupole_coupling_size_MHz": 20.5, "highest_NQR_line_MHz": 6.13}, "Zn2": {"Vzz_1e21_V_per_m2": 3.47, "asymmetry": 0.33, "isotope": "67Zn", "quadrupole_coupling_size_MHz": 10.2, "highest_NQR_line_MHz": 3.01}, "Zn3": {"Vzz_1e21_V_per_m2": 8.37, "asymmetry": 0.87, "isotope": "67Zn", "quadrupole_coupling_size_MHz": 24.7, "highest_NQR_line_MHz": 6.67}, "As1": {"Vzz_1e21_V_per_m2": -14.2, "asymmetry": 0.49, "Vzz_axis": "at 86° to its shortest bond (to Zn)", "isotope": "75As", "quadrupole_coupling_size_MHz": 106, "highest_NQR_line_MHz": 55.3}, "As2": {"Vzz_1e21_V_per_m2": -12.4, "asymmetry": 0.05, "Vzz_axis": "at 82° to its shortest bond (to Zn)", "isotope": "75As", "quadrupole_coupling_size_MHz": 92.9, "highest_NQR_line_MHz": 46.5}, "As3": {"Vzz_1e21_V_per_m2": 11.6, "asymmetry": 0.52, "Vzz_axis": "towards a neighbouring Zn", "isotope": "75As", "quadrupole_coupling_size_MHz": 87.2, "highest_NQR_line_MHz": 45.5}, "As4": {"Vzz_1e21_V_per_m2": -11.7, "asymmetry": 0.72, "Vzz_axis": "at 84° to its shortest bond (to Zn)", "isotope": "75As", "quadrupole_coupling_size_MHz": 88.3, "highest_NQR_line_MHz": 47.8}, "As5": {"Vzz_1e21_V_per_m2": -12.6, "asymmetry": 0.91, "Vzz_axis": "along b", "isotope": "75As", "quadrupole_coupling_size_MHz": 94.9, "highest_NQR_line_MHz": 53.6}, "As6": {"Vzz_1e21_V_per_m2": 20.9, "asymmetry": 0.99, "isotope": "75As", "quadrupole_coupling_size_MHz": 157, "highest_NQR_line_MHz": 90.4}}}, "structure": {"cell": {"a": 29.989, "b": 4.27, "c": 11.521, "beta": 110.18}, "sites": [["Eu", "2a", 0, 0, 0], ["Eu", "4i", 0.0171, 0, 0.6761], ["Eu", "4i", 0.1133, 0, 0.5135], ["Eu", "4i", 0.1258, 0, 0.0205], ["Eu", "4i", 0.198, 0, 0.3475], ["Eu", "4i", 0.2814, 0, 0.1374], ["Zn", "4i", 0.2211, 0, 0.6657], ["Zn", "4i", 0.4004, 0, 0.2497], ["Zn", "4i", 0.4524, 0, 0.7575], ["As", "4i", 0.0864, 0, 0.2376], ["As", "4i", 0.1457, 0, 0.7857], ["As", "4i", 0.2938, 0, 0.8561], ["As", "4i", 0.3067, 0, 0.456], ["As", "4i", 0.4547, 0, 0.1203], ["As", "4i", 0.4565, 0, 0.491]], "relaxed_in": "r²SCAN+rVV10", "starting_structure": "a measured one from the Crystallography Open Database"}, "ground_state": {"method": "r²SCAN+rVV10", "program": "dft", "energy_above_hull_meV_per_atom": 0, "magnetic_order": "ferromagnetic"}, "notes_on_the_results": {"notes": ["By Löwdin's projections, As1's p orbital along the axis of Vzz holds 1.46 electrons, and the two across it 1.36 each on average; As5's p orbital along the axis of Vzz holds 1.40 electrons, and the two across it 1.34 each on average; As6's p orbital along the axis of Vzz holds 1.02 electrons, and the two across it 1.37 each on average. These counts move charge from anions to cations, so they compare only between sites with like neighbours, and to about 0.03 electron. In our tests such counts followed large changes of a gradient, but not always those of about 10%.", "At Eu1, Eu2, Eu3, Eu4, Eu5, Eu6, Zn1, Zn2 and Zn3, a coarser mesh of k-points may change the gradient by up to a quarter, or by 0.04 × 10²¹ V/m² where it is small.", "Where the asymmetry is near 1, Vzz's sign and axis say little.", "The remaining notes are on the crystal's structure and ground state.", "r²SCAN puts europium's filled 4f states too high, which often closes a gap, and then makes its magnetic order unreliable. In that functional the crystal's electrons nearly fill whole bands, so the real one may well be a semiconductor.", "r²SCAN+rVV10 can choose the wrong magnetic order in a metal."]}, "run_times": {"this_property": ["r²SCAN+rVV10 single point with electric field gradients, 2 runs (29 atoms, spin-polarised): 2.9 min (80 k-points) and 4.2 min (160 k-points) on 16 vCPUs (AMD EPYC).", "r²SCAN+rVV10 single point (29 atoms, 192 k-points, spin-polarised): 11 min on 16 vCPUs (AMD EPYC).", "Together these used 4.8 vCPU-hours."]}}